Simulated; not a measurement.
{"formula": "Hf2Mn", "space_group": "Cmcm", "property": "magnetic ground state among collinear orders", "method": {"name": "r²SCAN", "program": "dft", "known_error": "On metals of V to Ni other than oxides and halides in our tests, it told rightly whether a magnet has a net moment or is an antiferromagnet in 82 of 96, made strong magnets' net moments 14% too large on average, and gave moments to 13 of 22 that have no magnetic order. Its competing phases and elements may have used any of our builds. Put on one zero, their energies agreed within 0.13 meV per atom in nine of ten, but about one magnetic run in fifty ended in another state."}, "notes": ["The moments are spins alone, and a site's is that within a sphere whose radius is about 0.4 of its atom's shortest bond.", "A label such as Hf1 counts that element's sites, in the structure's order.", "The values with spin–orbit coupling rest on a further run, with no atom moved and the spins started along c. All the others leave it out.", "Moments that are too large can reverse the polarisation's sign, as they do in iron.", "In our tests r²SCAN made most magnetic metals' net moments too large, a few by over half. A weak moment can be several times too large, and even a large one may not be real.", "r²SCAN's large moments on Mn made several metals' volumes over 5% too large in our tests."], "caution": "Some of these results are doubtful; see the notes after them.", "values": {"magnetic_order": "ferromagnetic", "kind_of_order_is_decided_in_this_method": false, "net_moment_μB_per_formula_unit": 3.28, "magnetisation_T": 0.65, "site_moments_μB": {"Hf1": -0.31, "Mn": 3.74}, "spin_polarisation_at_fermi_level_percent": -1, "with_spin_orbit": {"sizes_of_spin_moments_μB": {"Hf": {"from": 0.03, "to": 0.3}, "Mn": 3.74}, "net_spin_moment_μB_per_formula_unit": 3.29}, "without_it_on_the_same_k_points": {"sizes_of_spin_moments_μB": {"Hf": {"from": 0.03, "to": 0.3}, "Mn": 3.74}, "net_spin_moment_μB_per_formula_unit": 3.29}, "list_of_orders": [{"order": "spins opposed in none of the Mn–Mn pairs at 2.94 Å, none at 3.12 Å and all at 6.83 Å", "energy_meV_per_magnetic_atom": -0.8}, {"order": "parallel spins", "energy_meV_per_magnetic_atom": 0}, {"order": "spins opposed in none of the Mn–Mn pairs at 2.94 Å, all at 3.12 Å and half at 6.83 Å", "energy_meV_per_magnetic_atom": 154}, {"order": "spins opposed in half of the Mn–Mn pairs at 2.94 Å, all at 3.12 Å and half at 6.83 Å", "energy_meV_per_magnetic_atom": 190}, {"order": "spins opposed in all of the Mn–Mn pairs at 2.94 Å, none at 3.12 Å and all at 6.83 Å", "energy_meV_per_magnetic_atom": 311}]}, "structure": {"cell": {"a": 3.12, "b": 15.783, "c": 4.805}, "sites": [["Hf", "4c", 0, 0.0983, 0.25], ["Hf", "4c", 0, 0.7799, 0.25], ["Mn", "4c", 0, 0.4463, 0.25]], "relaxed_in": "r²SCAN", "starting_structure": "a guess, made by putting other elements into a known structure and scaling its cell"}, "ground_state": {"method": "r²SCAN", "program": "dft", "energy_above_hull_meV_per_atom": 92}, "notes_on_the_results": {"notes": ["By their coarse meshes of k-points, the list's energies can be several meV off.", "The polarisation is averaged over about 0.1 eV, and is negative since it favours the minority spin.", "The crystal's relaxation moved far from the starting structure.", "Another structure of this formula, one from the Materials Project in space group Fd-3m, lies 55 meV per atom below the crystal.", "The magnetic order is undecided, since the lowest states are too close to rank with confidence. One of them has opposed spins and no net moment, and the values are for another. The opposed moments on Hf are too small to count in the order's name, and over 0.5 μB they would make it ferrimagnetic.", "This is the lowest state found from 27 collinear starts. The list's distances and energies, per Mn, are from rougher runs with fewer k-points, on one structure close to the final one. With the two compared states relaxed and with the full k-points, the best other state lies within 0.1 meV per Mn of it. The list leaves out further states, from +314 up."]}}